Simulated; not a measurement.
{"formula": "MgGaAs", "space_group": "C2", "property": "band gap under pressure", "method": {"name": "r²SCAN, from cells of slightly less and more volume with the shape and atoms relaxed, at 0 K", "program": "dft", "known_error": "In our tests of r²SCAN on nine mostly stiff crystals without moments, the gap's dE/d ln V was on average 1.0 eV from the measured one and its dE/dP 7 meV per GPa, though a soft crystal's error per GPa can be many times that."}, "caution": "Some of these results are doubtful; see the notes after them.", "values": {"gap_slope_with_pressure_meV_per_GPa": null, "gap_slope_with_log_volume_eV": null, "least_direct_gap_slope_with_log_volume_eV": -5.39, "hydrostatic_bulk_modulus_GPa": 54.6}, "structure": {"cell": {"a": 7.859, "b": 4.545, "c": 7.936, "beta": 108.54}, "sites": [["Mg", "4c", 0.2322, 0, 0.1499], ["Ga", "4c", 0.1925, 0.0612, 0.5131], ["As", "4c", 0.0868, 0.998, 0.785]], "relaxed_in": "r²SCAN", "starting_structure": "a calculated one from the Alexandria database"}, "ground_state": {"method": "r²SCAN", "program": "dft", "energy_above_hull_meV_per_atom": 117, "band_gap_eV": 0.33, "magnetic_order": "none"}, "notes_on_the_results": {"notes": ["With 1% less and more volume (steps of 0.01 in ln V), and the shape and atoms relaxed, the pressure changes by +0.56 and −0.54 GPa, which is a bulk modulus of 54.6 GPa. Each 1% of volume changes a by 0.35%, b by 0.28% and c by 0.37%, and the angles too.", "The r²SCAN gap changes by +33 meV when squeezed and by −27 meV when stretched. Those make no single slope. The squeezed side alone gives a dE/d ln V of −3.26 eV and the stretched side −2.71, and neither counts as a result.", "The least direct gap changes by +55 meV when squeezed and by −53 meV when stretched, so its dE/d ln V is −5.39 eV and its dE/dP is 98.8 meV per GPa.", "The remaining notes are on the crystal's structure and ground state.", "In r²SCAN, a gap as narrow as this crystal's is often half the real one, or less."]}, "run_times": {"this_property": ["r²SCAN relaxation in a fixed cell, 7 runs (6 atoms, 256 k-points): from 10 s (1 step) to 26 s (5 steps) on 16 vCPUs (Intel Xeon), summing to 2.2 min.", "r²SCAN single point with band energies, 3 runs (6 atoms, bands at 80 k-points): from 27 s (196 k-points) to 39 s (192 k-points) on 4 vCPUs (Intel Xeon), summing to 93 s.", "Together these used 42 vCPU-minutes."]}}